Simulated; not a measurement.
{"formula": "Ag5Zn4Ga", "space_group": "P4/mmm", "property": "optical response and colour of a metal", "method": {"name": "r²SCAN", "program": "dft", "known_error": "In our tests on 21 metals, its reflectance near 633 nm missed the measured one by 4 percentage points in the median, but by 19 to 28 in copper, TiN and AuAl₂, and in an earlier test by 38 in VN."}, "notes": ["The spectrum is that of independent particles, without local fields or spin–orbit coupling. The free electrons' damping isn't calculated, but taken as 0.1 eV. The transitions between bands are smeared by 0.1 eV, and their lifetimes, which would smooth peaks and dips, are left out.", "A reflectance is a flat surface's at normal incidence, and the colour is that of its mirror reflection in daylight. They and ε are means over polarisations. The film is free-standing and has that mean ε, and the sunlight is AM1.5G. The sphere is far smaller than the wavelength, and a value for a range is a mean over photon energy. The dip is the lowest clear local minimum from 390 to 750 nm, and its place is only rough.", "r²SCAN puts the filled d bands of Ag too high, so any transitions from them begin too low, in a true metal by some tenths of an eV.", "The lowest plasmon is taken as the first energy at which ε₁ rises through zero with an ε₂ under 2, or under 5 if that zero is sharp. The strongest peak of energy loss can lie far higher. Over 8 eV ε₁ often grazes zero, so the plasmon can be many eV wide, and another zero could have counted. Its energy hasn't been tested against measurement."], "structure": {"cell": {"a": 3.147, "c": 15.932}, "sites": [["Ag", "1a", 0, 0, 0], ["Ag", "2g", 0, 0, 0.1967], ["Ag", "2g", 0, 0, 0.3927], ["Zn", "2h", 0.5, 0.5, 0.0979], ["Zn", "2h", 0.5, 0.5, 0.2935], ["Ga", "1d", 0.5, 0.5, 0.5]], "relaxed_in": "r²SCAN", "starting_structure": "a calculated one from the Alexandria database"}, "values": {"unscreened_plasma_energy_of_free_electrons_eV": 8.25, "least_unscreened_plasma_energy_over_polarisations_eV": 7.69, "polarisation_of_plasmon_and_onset": "none, as they are those of the mean ε", "lowest_plasmon_eV": 10.93, "interband_onset_eV": null, "reflectance_percent": {"450 nm": 67, "550 nm": 71, "633 nm": 74, "650 nm": 75}, "permittivity_at_633_nm": {"ε1": -16, "ε2": 14}, "dip_in_reflectance": {"wavelength_nm": 470, "reflectance_percent": 65}, "interband_ε2": {"0.5 eV": 66, "0.75 eV": 33, "1 eV": 16, "1.25 eV": 12, "1.5 eV": 12, "2 eV": 13, "3 eV": 9.2, "5 eV": 3.0}, "plasmonic_quality_−ε1/ε2_at_633_nm": 1.1, "colour_CIELAB": {"L*": 87, "a*": 2, "b*": 3, "C*": 4}, "sunlight_absorbed_by_an_opaque_piece_percent": 20, "daylight_through_a_10_nm_film_percent": 27, "width_of_hyperbolic_range_eV": 0.0, "absorption_of_a_small_sphere_in_water_um2_per_um3": {"400 to 700 nm": 15, "700 to 1350 nm": 2.2}, "mean_interband_ε2_from_800_to_2500_nm": 24}, "ground_state": {"method": "r²SCAN", "program": "dft", "energy_above_hull_meV_per_atom": 38, "magnetic_order": "none"}, "notes_on_the_results": {"notes": ["The free electrons' plasma energy is 8.25 eV (8.5 across c and 7.7 along c). The mean ε₁ first rises through zero at 8.12 eV, but with an ε₂ of 2.3 that is too damped to count as a plasmon. With such a loss a zero counts only if its width is under a fifth of its energy, and this one's width is 7.13 eV. The lowest zero that is sharp, or has little loss, is the plasmon at 10.93 eV.", "The mean ε₂ of the transitions between bands is already over 1 at 0.3 eV, the lowest energy that is looked at, so no onset is given. A clear window, in which it stays under 1 just above the plasmon, is looked for only where the plasmon lies under 5 eV.", "Between 0.5 and 5 eV, a small sphere of it in water absorbs with its most prominent peak at 4.73 eV, where its cross-section for each volume is 176 μm² per μm³ and ε is −3.0 + 2.7i for the polarisation that absorbs most. The sphere's plasmon needs ε₁ near −3.5 and a small ε₂."]}, "run_times": {"this_property": ["r²SCAN single point with independent-particle optics (10 atoms, 392 k-points, 128 bands, k·p interpolation between the k-points): 91 s on 4 vCPUs (AMD EPYC)."]}}